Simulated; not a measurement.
{"formula": "RbLiMn2I8", "space_group": "P-3", "property": "plasma frequency and Fermi velocity", "method": {"name": "r²SCAN+U+rVV10 (U = 1.7 eV on Mn)", "program": "The DFT code and BoltzTraP2 26.3.1", "known_error": "In our tests on 28 metals, its plasma frequencies missed the measured ones by 13% in the median and were mostly too high, most of all in the magnets Fe and FeSn, at 1.7 and 2.6 times the measured."}, "notes": ["BoltzTraP2 interpolated the bands from 662 irreducible k-points. The sums over the Fermi surface are at 300 K, without spin–orbit coupling. The plasma frequency is Drude's, unscreened. All electrons are taken to have one mean free path λ, which isn't calculated. Correlations that make electrons heavier are left out.", "These figures depend on the U, and this method can leave a real Mott insulator metallic.", "These are the figures of the magnetic order that is given, and can change much with that order.", "The remaining notes are on the crystal's structure and ground state.", "r²SCAN+U+rVV10 can choose the wrong magnetic order, or give one to a crystal that really has none."], "caution": "The crystal's structure or ground state is in some doubt; see the notes after the results.", "values": {"plasma_frequency_eV": 1.47, "rms_fermi_velocity_1e5_m_per_s": 2.25, "resistivity_times_mean_free_path_1e-16_ohm_m2": 57.0, "lowest_plasma_frequency_eV": 1.31, "highest_plasma_frequency_eV": 1.54, "resistivity_times_mean_free_path_along_best_axis_1e-16_ohm_m2": 53.1, "resistivity_times_mean_free_path_along_worst_axis_1e-16_ohm_m2": 66.9, "spin_polarisation_of_current_percent": 100}, "structure": {"cell": {"a": 7.139, "c": 10.239}, "sites": [["Rb", "1a", 0, 0, 0], ["Li", "1b", 0, 0, 0.5], ["Mn", "2d", "1/3", "2/3", 0.2545], ["I", "2d", "1/3", "2/3", -0.0052], ["I", "6g", -0.0257, 0.3114, 0.3284]], "relaxed_in": "r²SCAN+U+rVV10 (U = 1.7 eV on Mn)", "starting_structure": "a calculated one from the Alexandria database"}, "ground_state": {"method": "r²SCAN+U+rVV10", "program": "dft", "energy_above_hull_meV_per_atom": 139, "magnetic_order": "ferromagnetic"}, "notes_on_the_results": {"notes": ["The plasma frequency is 1.54 eV in the ab plane and 1.31 along c, with a root mean square of 1.47.", "The resistivity times λ is 53.1 × 10⁻¹⁶ Ω m² in the ab plane and 66.9 along c, with a harmonic mean of 57.0.", "The mean plasma frequency is 1.47 eV for the majority spin and 0.00 eV for the minority spin, which add in squares. In these sums the two spins have 0.61 and 0.00 states per eV and atom. With one relaxation time, the current's spin polarisation is 100%, in favour of the majority spin.", "The remaining notes are on the crystal's structure and ground state.", "The Mn ions lie on a symmetry axis and, by a rough count from the net moment, may have their d level partly filled. Uniform strains that split it led to no clearly lower state, but no run started from a Jahn–Teller distortion that alternates from ion to ion. So r²SCAN+U+rVV10 could have missed a gap that needs such a distortion, or an order of the orbitals or charges.", "The crystal comes out as a metal with its U, which suits insulators: a U favours moments, and an order of charges or orbitals that would open a gap can be missed."]}, "run_times": {"this_property": ["r²SCAN+U+rVV10 single point with band energies, 8 runs (12 atoms, 192 k-points, spin-polarised): from 40 s (bands at 38 k-points) to 2.2 min (bands at 320 k-points) on 16 vCPUs (Intel Xeon), summing to 12 min.", "BoltzTraP2, band interpolation and Boltzmann transport, 4 runs (12 atoms, 12 bands): from 2 s (38 irreducible k-points) to 4 s (662 irreducible k-points) on 4 vCPUs (AMD EPYC), summing to 11 s.", "Together these used 3.1 vCPU-hours."]}}